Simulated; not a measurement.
{"formula": "C12H18N2Zn", "space_group": "P-1", "property": "electric field gradients and quadrupole couplings", "method": {"name": "r²SCAN+rVV10", "program": "dft", "known_error": "In our tests on 74 crystals, 83 quadrupole couplings of various elements lay typically 10% from the measured ones, and within 25% four times in five, though small ones can be far off."}, "notes": ["The gradients are for atoms at rest. Vzz is the tensor's principal value of largest size. A coupling is the size of eQVzz/h, for the isotope's tabulated quadrupole moment Q (Stone, IAEA, INDC(NDS)-0833, 2021). A site's number counts its element's sites in the structure's order.", "Our tests had no ²H, and no ¹⁴N in a molecule. Where water or a CH₃, NH₃ or NH₄ group turns, a measured coupling is an average, and can be far smaller.", "The remaining notes are on the crystal's structure and ground state.", "In a crystal of molecules, the gap in r²SCAN+rVV10 was typically 35 to 45% narrower than by G₀W₀ in our tests."], "caution": "Some of these results are doubtful; see the notes after them.", "values": {"sites": {"N1": {"Vzz_1e21_V_per_m2": -4.19, "asymmetry": 0.93, "Vzz_axis": "at 47° to its shortest bond (to C)", "isotope": "14N", "quadrupole_coupling_size_MHz": 2.07, "highest_NQR_line_MHz": 2.04}, "N2": {"Vzz_1e21_V_per_m2": -3.88, "asymmetry": 0.93, "Vzz_axis": "at 52° to its shortest bond (to C)", "isotope": "14N", "quadrupole_coupling_size_MHz": 1.92, "highest_NQR_line_MHz": 1.88}, "H1": {"Vzz_1e21_V_per_m2": 2.64, "asymmetry": 0.02, "isotope": "2H", "quadrupole_coupling_size_MHz": 0.183, "highest_NQR_line_MHz": 0.138}, "H2": {"Vzz_1e21_V_per_m2": 2.76, "asymmetry": 0.04, "isotope": "2H", "quadrupole_coupling_size_MHz": 0.19, "highest_NQR_line_MHz": 0.145}, "H3": {"Vzz_1e21_V_per_m2": 2.79, "asymmetry": 0.01, "isotope": "2H", "quadrupole_coupling_size_MHz": 0.193, "highest_NQR_line_MHz": 0.145}, "H4": {"Vzz_1e21_V_per_m2": 2.8, "asymmetry": 0.02, "isotope": "2H", "quadrupole_coupling_size_MHz": 0.193, "highest_NQR_line_MHz": 0.146}, "H5": {"Vzz_1e21_V_per_m2": 2.8, "asymmetry": 0.02, "isotope": "2H", "quadrupole_coupling_size_MHz": 0.193, "highest_NQR_line_MHz": 0.146}, "H6": {"Vzz_1e21_V_per_m2": 2.97, "asymmetry": 0.08, "isotope": "2H", "quadrupole_coupling_size_MHz": 0.206, "highest_NQR_line_MHz": 0.158}, "H7": {"Vzz_1e21_V_per_m2": 2.81, "asymmetry": 0.02, "isotope": "2H", "quadrupole_coupling_size_MHz": 0.194, "highest_NQR_line_MHz": 0.147}, "H8": {"Vzz_1e21_V_per_m2": 2.68, "asymmetry": 0.04, "isotope": "2H", "quadrupole_coupling_size_MHz": 0.186, "highest_NQR_line_MHz": 0.141}, "H9": {"Vzz_1e21_V_per_m2": 2.65, "asymmetry": 0.02, "isotope": "2H", "quadrupole_coupling_size_MHz": 0.183, "highest_NQR_line_MHz": 0.138}, "H10": {"Vzz_1e21_V_per_m2": 2.66, "asymmetry": 0.02, "isotope": "2H", "quadrupole_coupling_size_MHz": 0.184, "highest_NQR_line_MHz": 0.139}, "H11": {"Vzz_1e21_V_per_m2": 2.82, "asymmetry": 0.02, "isotope": "2H", "quadrupole_coupling_size_MHz": 0.195, "highest_NQR_line_MHz": 0.147}, "H12": {"Vzz_1e21_V_per_m2": 2.75, "asymmetry": 0.03, "isotope": "2H", "quadrupole_coupling_size_MHz": 0.19, "highest_NQR_line_MHz": 0.144}, "H13": {"Vzz_1e21_V_per_m2": 2.78, "asymmetry": 0.02, "isotope": "2H", "quadrupole_coupling_size_MHz": 0.192, "highest_NQR_line_MHz": 0.145}, "H14": {"Vzz_1e21_V_per_m2": 2.98, "asymmetry": 0.06, "isotope": "2H", "quadrupole_coupling_size_MHz": 0.206, "highest_NQR_line_MHz": 0.157}, "H15": {"Vzz_1e21_V_per_m2": 2.81, "asymmetry": 0.01, "isotope": "2H", "quadrupole_coupling_size_MHz": 0.194, "highest_NQR_line_MHz": 0.146}, "H16": {"Vzz_1e21_V_per_m2": 2.7, "asymmetry": 0.02, "isotope": "2H", "quadrupole_coupling_size_MHz": 0.186, "highest_NQR_line_MHz": 0.141}, "H17": {"Vzz_1e21_V_per_m2": 3.03, "asymmetry": 0.07, "isotope": "2H", "quadrupole_coupling_size_MHz": 0.21, "highest_NQR_line_MHz": 0.161}, "H18": {"Vzz_1e21_V_per_m2": 2.81, "asymmetry": 0.02, "isotope": "2H", "quadrupole_coupling_size_MHz": 0.194, "highest_NQR_line_MHz": 0.146}, "Zn": {"Vzz_1e21_V_per_m2": -14.5, "asymmetry": 0.3, "isotope": "67Zn", "quadrupole_coupling_size_MHz": 42.8, "highest_NQR_line_MHz": 12.6}, "C1": {"Vzz_1e21_V_per_m2": 0.5, "asymmetry": 0.23}, "C2": {"Vzz_1e21_V_per_m2": -1.39, "asymmetry": 0.14}, "C3": {"Vzz_1e21_V_per_m2": 0.38, "asymmetry": 0.44}, "C4": {"Vzz_1e21_V_per_m2": 2.55, "asymmetry": 0.13}, "C5": {"Vzz_1e21_V_per_m2": 0.47, "asymmetry": 0.91}, "C6": {"Vzz_1e21_V_per_m2": -2.08, "asymmetry": 0.42}, "C7": {"Vzz_1e21_V_per_m2": 4.02, "asymmetry": 0.32}, "C8": {"Vzz_1e21_V_per_m2": -1.51, "asymmetry": 0.64}, "C9": {"Vzz_1e21_V_per_m2": 1.03, "asymmetry": 0.75}, "C10": {"Vzz_1e21_V_per_m2": 1.51, "asymmetry": 0.01}, "C11": {"Vzz_1e21_V_per_m2": 0.88, "asymmetry": 0.53}, "C12": {"Vzz_1e21_V_per_m2": 2.13, "asymmetry": 0.05}}}, "structure": {"cell": {"a": 8.236, "b": 8.63, "c": 9.144, "alpha": 105.19, "beta": 103.45, "gamma": 105.27}, "sites": [["N", "2i", 0.1829, 0.0558, 0.3198], ["N", "2i", 0.1886, 0.9971, 0.5996], ["H", "2i", 0.0067, 0.5915, 0.8162], ["H", "2i", 0.0861, 0.1232, 0.1187], ["H", "2i", 0.1007, 0.5928, 0.1462], ["H", "2i", 0.0796, 0.4059, 0.503], ["H", "2i", 0.1572, 0.5867, 0.3436], ["H", "2i", 0.1468, 0.8986, 0.7834], ["H", "2i", 0.2, 0.389, 0.9849], ["H", "2i", 0.2232, -0.0018, 0.0968], ["H", "2i", 0.2156, 0.5935, 0.6676], ["H", "2i", 0.3002, 0.578, 0.9504], ["H", "2i", 0.2937, 0.4215, 0.6145], ["H", "2i", 0.3299, 0.3789, 0.2723], ["H", "2i", 0.358, 0.3948, 0.883], ["H", "2i", 0.3825, 0.7629, 0.2513], ["H", "2i", 0.449, 0.2748, 0.1697], ["H", "2i", 0.4253, 0.8002, 0.6026], ["H", "2i", 0.4955, 0.0865, 0.9452], ["H", "2i", 0.4639, 0.6206, 0.4934], ["Zn", "2i", 0.0073, 0.8723, 0.3605], ["C", "2i", 0.047, 0.5501, 0.2332], ["C", "2i", 0.099, 0.3795, 0.738], ["C", "2i", 0.1753, 0.4526, 0.6237], ["C", "2i", 0.2051, 0.1038, 0.1813], ["C", "2i", 0.2469, 0.437, 0.8972], ["C", "2i", 0.2412, 0.9782, 0.7452], ["C", "2i", 0.3281, 0.137, 0.4419], ["C", "2i", 0.3398, 0.1047, 0.5879], ["C", "2i", 0.3708, 0.2666, 0.2502], ["C", "2i", 0.4205, 0.0737, 0.8264], ["C", "2i", 0.4719, 0.2563, 0.4092], ["C", "2i", 0.4838, 0.1543, 0.7258]], "relaxed_in": "r²SCAN+rVV10", "starting_structure": "a measured one from the Crystallography Open Database"}, "ground_state": {"method": "r²SCAN+rVV10", "program": "dft", "energy_above_hull_meV_per_atom": 135, "magnetic_order": "none"}, "notes_on_the_results": {"notes": ["By Löwdin's projections, N1's p orbital along the axis of Vzz holds 1.54 electrons, and the two across it 1.25 each on average; N2's p orbital along the axis of Vzz holds 1.54 electrons, and the two across it 1.29 each on average. These counts move charge from anions to cations, so they compare only between sites with like neighbours, and to about 0.03 electron. In our tests such counts followed large changes of a gradient, but not always those of about 10%.", "Where the asymmetry is near 1, Vzz's sign and axis say little.", "The remaining notes are on the crystal's structure and ground state.", "Its volume ends 5% smaller than in the measured structure from which it began. The calculation leaves out thermal and zero-point expansion."]}, "run_times": {"this_property": ["r²SCAN+rVV10 single point with electric field gradients (66 atoms, 80 k-points): 47 s on 16 vCPUs (Intel Xeon).", "r²SCAN+rVV10 single point (66 atoms, 80 k-points): 54 s on 16 vCPUs (Intel Xeon).", "Together these used 27 vCPU-minutes."]}}